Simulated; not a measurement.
{"property": "formation energy and charge levels of a defect in a 2D semiconductor or insulator", "host": "monolayer ZrS₂ (1T)", "formula": "ZrS2", "defect": "Ti on a site of Zr beside a vacancy on a site of S", "symbol": "Ti_Zr–v_S", "series": ["Atoms on a site of Zr, beside a vacancy on a site of S, in monolayer ZrS₂, with what is put in changing", "Monolayers with Ti on the site of a cation beside a vacancy on the site of an anion, with the host changing"], "method": "Plane-wave PAW DFT in our DFT code, on a free-standing monolayer that repeats only in its plane, with no symmetry and no vibrations. r²SCAN+rVV10 made 58 rough relaxations in a cell of 36 sites at one k-point, from different sites, remade bonds, random moves and net spins, and from the lowest neutral shapes among 120 relaxations in a learned potential. The search had no starts from the learned potential PET-MAD. In 3,051 other cases its starts gave a neutral form over 0.1 eV (4% of a typical gap) below the other first starts' in 1.0%, and such a form of another defect in 2.4%. That test covered only neutral states. r²SCAN+rVV10 relaxed the lowest few at each charge in the main cell of 108 sites at Γ, and HSE06, which has no dispersion here, relaxed the lowest few of those, and each charge's shape at the next. r²SCAN+rVV10 also tried HSE06's lowest. rev-vdW-DF2 relaxed only r²SCAN+rVV10's lowest, or failing that HSE06's. Each of these three functionals has its own lattice, which is held. Forces were brought under 0.025 eV/Å. The charges from −2 to +2 were tried. The screened hybrid is a single point on HSE06's structure. It is r²SCAN with a share of exact exchange that follows the sheet's calculated screening, from 9% at short range to 100% at long range. Spin–orbit coupling is only in the values that name it, which are single points with any moment along the normal. Each listed charge's lowest state in the main cell was tested by our DFT code's search for lower electronic states. A charged cell is corrected to a lone defect by our own form of the dielectric-slab correction (after Komsa and others, Phys. Rev. X 4, 031044), with r²SCAN+rVV10's static polarisabilities and the far atoms' potentials.", "lab_check_and_known_error": "This kind missed its lab check for levels, sites and ionisation energies, and passed it for the type of doping. The levels were measured by tunnelling in Mo and W dichalcogenides on substrates, while these sheets are free, and are themselves uncertain by 0.1 to 0.35 eV. With spin–orbit shifts added, HSE06's one-electron levels missed 21 measured depths by 0.30 eV on average (14% of the gap, against a mark of 10%), mostly by being shallower, and ordered 87% of clearly different pairs rightly. Its charge transition levels missed 12 by 0.29 eV (15%), the screened hybrid's by 0.27 (14%), and both ordered only 55% rightly. HSE06 had the measured type of doping in 24 of 26 cases, and the site, shape or spin in 10 of 14, some of them measured on thicker crystals, and two hosts' ionisation energies missed by 3% on average. Before doubtful measurements were set aside those were 25 of 29, 10 of 15 and, for three hosts, 6%. No formation energy was checked against a measurement. In r²SCAN+rVV10, and mostly in Mo and W dichalcogenides, a cell about twice as large moved formation energies and levels by 0.02 eV on average (under 1% of the mean energy or gap), though a shallow carrier's can move by 0.2. In that functional VASP repeated 49 formation energies to 0.02 eV on average (0.7% of their mean size), and 99 levels to under 0.01 eV (0.3% of the gap). In 59 cases from across this kind, a search with three times the starts found an HSE06 state that was over 0.1 eV lower (4% of a typical gap) at 10 of 195 charges, by up to 0.85 eV, though at none in a Mo or W dichalcogenide.", "definitions": "A defect counts as named while its guests stay near their sites and no other atom leaves its own by most of a bond. Other defects of the same atoms, such as swaps, weren't searched in full. Charge transition levels are thermodynamic, between the lowest shapes and spins found at each charge, and include the weakly screened energy of charging a sheet in vacuum. Of the band gaps, only the screened hybrid's and G₀W₀'s have that energy too, so a level just beyond another method's edge (a negative depth) can be inside a free sheet's gap. The screened hybrid's depths can be a few tenths of an eV too large, as its gap is mostly wider than G₀W₀'s and lacks spin–orbit coupling. A substrate or a dielectric would narrow the gap, and make donors and acceptors shallower. A carrier spreads over the cell if its mean weight on the outer half of the atoms is over 60% of that on all. A charge that is only such a carrier isn't counted, and a method that doesn't hold a charge has no value for its levels. A defect that is positive at mid-gap acts as a donor, and one that is negative as an acceptor, while a neutral one may still be a deep trap. There two charges are given where a level lies within 0.1 eV, and a neutral defect's spread carrier counts as given up. The screening length is 2π times the in-plane polarisability. One-electron levels are Kohn–Sham eigenvalues above that method's valence band, aligned by the far atoms with no charge correction. They're among the ten bands on either side of the last filled one, less those that spread over the cell. Without spin or spin–orbit coupling each holds two electrons. HSE06's solid reservoirs have r²SCAN+rVV10's cells, which are scaled to its own minimum unless they hold layers, chains or molecules. In a limit that is rich in one of the host's elements, the monolayer sets the other's, and no further compound is considered. A method in which the monolayer is unstable against its elements has no such limits. Heights count from the bent sheet, and nearest atoms are in Å from the defect's middle, with z along the normal. Moments are Hirshfeld's. A small v is a vacancy.", "notes": ["Ti_Zr–v_S(0) has a spin that may depend on the cell and its k-point, since carriers spread over the cell.", "At the charge -1, HSE06 didn't hold a further electron at the defect.", "At the charge -2, r²SCAN+rVV10 didn't hold a further electron at the defect."], "host_values": {"lattice_constants_Å": {"HSE06": [3.678], "r²SCAN+rVV10": [3.678], "rev-vdW-DF2": [3.664]}, "bonds_in_HSE06_Å": {"Zr–S": [2.56]}, "band_gap_eV": {"HSE06": 2.05, "screened hybrid": 2.86, "r²SCAN+rVV10": 1.54, "rev-vdW-DF2": 1.14, "r²SCAN+rVV10 with spin–orbit coupling": 1.49, "G₀W₀ from r²SCAN, on HSE06's structure": 2.77}, "valence_band_from_the_vacuum_eV": {"HSE06": -7.11, "screened hybrid": -7.51, "r²SCAN+rVV10": -6.8, "rev-vdW-DF2": -6.59, "r²SCAN+rVV10 with spin–orbit coupling": -6.76}, "static_screening_length_in_r²SCAN+rVV10_Å": 122.3, "carriers_trapped_by_the_perfect_sheet": {"about": "In the same cells and methods, the sheet with no defect was searched for a pair of holes or of electrons that traps itself, from joined atoms and broken bonds, and in HSE06 for a single carrier, from a few distortions. A positive depth means that they are lower trapped than in the band, and a negative one that the state is metastable. No barrier to trapping was calculated, and none of this was checked against a measurement.", "states": [{"carriers": "two holes", "structure_in_HSE06": "Of the host's atoms, these have drawn together: S–S from 3.68 to 2.08 Å. Of the host's atoms, these have drawn apart: S–Zr from 2.56 to 3.67 Å (×2). The sheet bends by 0.3 Å across the cell.", "transition": "(+2/0)", "above_the_valence_band_eV": {"HSE06": -0.04, "screened hybrid": 0.24, "r²SCAN+rVV10": -0.44}}]}, "formation_energy_eV_per_formula_unit": {"HSE06": -5.29, "r²SCAN+rVV10": -5.19, "rev-vdW-DF2": -4.7}}, "formation_energy_when_neutral_eV": {"caution": "Some of these results are doubtful; see the notes after them.", "from hcp Ti, hcp Zr and α-S": {"HSE06": 3.74, "r²SCAN+rVV10": 3.93, "rev-vdW-DF2": 3.36}, "on the two limits": "They are lower bounds, since a guest's own compounds with the host's elements may form first, which can raise them by several eV.", "Zr-rich, with Ti from hcp Ti": {"HSE06": 1.09, "r²SCAN+rVV10": 1.33, "rev-vdW-DF2": 1.01}, "S-rich, with Ti from hcp Ti": {"HSE06": -1.56, "r²SCAN+rVV10": -1.26, "rev-vdW-DF2": -1.34}, "notes_on_the_results": {"caution": ["A carrier spreads over the cell, so this value depends on the cell's size. In r²SCAN+rVV10 it moves by +0.14 eV from Γ to the zone's boundary."]}}, "energy_to_part_it_into_its_two_neutral_defects_eV": {"HSE06": 0.73, "r²SCAN+rVV10": 0.44, "rev-vdW-DF2": 0.37}, "charge_with_the_Fermi_level_at_mid_gap": {"HSE06": "+2", "screened hybrid": "+2", "r²SCAN+rVV10": "+2", "rev-vdW-DF2": "+2 or +1"}, "charges_stable_within_the_gap": {"HSE06": [2, 1, 0], "screened hybrid": [2, 1, 0]}, "charge_transition_levels": [{"transition": "(+2/+1)", "caution": "Some of these results are doubtful; see the notes after them.", "from_the_vacuum_eV": {"HSE06": -5.95, "screened hybrid": -5.9, "r²SCAN+rVV10": -5.82, "rev-vdW-DF2": -5.97, "r²SCAN+rVV10 with spin–orbit coupling": -5.82}, "above_the_valence_band_eV": {"HSE06": 1.16, "screened hybrid": 1.61, "r²SCAN+rVV10": 0.98, "rev-vdW-DF2": 0.63, "r²SCAN+rVV10 with spin–orbit coupling": 0.93}, "below_the_conduction_band_eV": {"HSE06": 0.9, "screened hybrid": 1.25, "r²SCAN+rVV10": 0.56, "rev-vdW-DF2": 0.51, "r²SCAN+rVV10 with spin–orbit coupling": 0.56}, "notes_on_the_results": {"caution": ["In rev-vdW-DF2 a carrier spreads over the cell, unlike in HSE06."]}}, {"transition": "(+1/0)", "caution": "Some of these results are doubtful; see the notes after them.", "from_the_vacuum_eV": {"HSE06": -5.28, "screened hybrid": -5.28, "r²SCAN+rVV10": -5.45, "rev-vdW-DF2": -5.64, "r²SCAN+rVV10 with spin–orbit coupling": -5.45}, "above_the_valence_band_eV": {"HSE06": 1.83, "screened hybrid": 2.22, "r²SCAN+rVV10": 1.35, "rev-vdW-DF2": 0.95, "r²SCAN+rVV10 with spin–orbit coupling": 1.31}, "below_the_conduction_band_eV": {"HSE06": 0.22, "screened hybrid": 0.63, "r²SCAN+rVV10": 0.18, "rev-vdW-DF2": 0.18, "r²SCAN+rVV10 with spin–orbit coupling": 0.18}, "notes_on_the_results": {"caution": ["A carrier spreads over the cell, so this is a shallow, band-like level whose depth is mostly set by the cell's size, above all in the screened hybrid. In r²SCAN+rVV10 it moves by +0.05 eV from Γ to the zone's boundary."]}}], "agreement_of_the_methods": "HSE06, r²SCAN+rVV10 and rev-vdW-DF2 agree on the sign of the formation energy from the elements, and span 0.57 eV, or 15% of the largest. HSE06, screened hybrid, r²SCAN+rVV10 and rev-vdW-DF2 agree on its charge at mid-gap, though a level lies close to there. From the vacuum, the 4 functionals' (+2/+1) levels span 0.15 eV, or 7% of HSE06's gap. From the vacuum, the 4 functionals' (+1/0) levels span 0.36 eV, or 18% of HSE06's gap.", "states": [{"charge": 2, "method": "HSE06", "net_spin_μB": 0, "structure": "One Ti lies 0.24 Å along the normal and 0.39 Å sideways from a site of Zr, with 5 S at 2.22, 2.37 (×2) and 2.43 (×2) Å and 4 Zr at 3.45 (×2) and 3.67 (×2) Å. A site of S is empty, and around it Zr–Zr is 4.18 Å, against 3.68 Å in the perfect sheet. The two sites are 2.56 Å apart. The sheet bends by 0.2 Å across the cell.", "Bader_charges_e": ["Ti +1.88"], "one_electron_levels_in_the_gap_eV": {"HSE06": [], "r²SCAN+rVV10 with spin–orbit coupling": []}, "charge_correction_eV": 1.75, "nearest_atoms": ["Ti 0.00 -1.26 -0.34", "S 0.00 -3.10 -1.58", "S 1.67 -1.86 1.23", "S -1.66 -1.86 1.24", "S -1.66 0.16 -1.42", "S 1.65 0.15 -1.44", "Zr -2.09 2.46 -0.44", "Zr 2.09 2.46 -0.46", "Zr 1.89 -4.13 0.02", "Zr -1.89 -4.13 0.03", "S -1.82 4.32 1.21", "S -3.56 1.32 1.25", "S 1.83 4.31 1.19", "S 3.57 1.32 1.22", "Zr -3.64 -0.86 -0.11", "Zr 3.64 -0.87 -0.14", "S -0.01 3.32 -1.60"]}, {"charge": 1, "method": "HSE06", "net_spin_μB": 1, "structure": "One Ti lies 0.18 Å along the normal and 0.33 Å sideways from a site of Zr, with 5 S at 2.36, 2.41, 2.45 and 2.49 (×2) Å and 4 Zr at 3.35, 3.46 and 3.63 (×2) Å. A site of S is empty, and around it Zr–Zr is 4.20 Å, against 3.68 Å in the perfect sheet. The two sites are 2.57 Å apart. The sheet bends by 0.2 Å across the cell.", "largest_moments_μB": ["Ti 0.79", "Zr 0.08"], "Bader_charges_e": ["Ti +1.74"], "one_electron_levels_in_the_gap_eV": {"HSE06": ["0.82: up, filled, 56% on Ti, 31% on S, 13% on Zr"], "r²SCAN+rVV10 with spin–orbit coupling": ["1.28: filled"]}, "charge_correction_eV": 0.44, "nearest_atoms": ["Ti 0.00 -1.23 -0.29", "S 1.72 -1.91 1.25", "S 0.01 -3.19 -1.60", "S -1.75 -1.94 1.32", "S -1.70 0.14 -1.41", "S 1.70 0.14 -1.49", "Zr -2.10 2.42 -0.43", "Zr 2.10 2.42 -0.49", "Zr -1.80 -4.05 -0.04", "Zr 1.85 -4.14 -0.06", "S 1.84 4.27 1.19", "S -1.82 4.29 1.23", "S 3.58 1.30 1.21", "S -3.58 1.32 1.28", "Zr 3.61 -0.90 -0.16", "Zr -3.62 -0.91 -0.04", "S -0.01 3.30 -1.59"]}, {"charge": 0, "method": "HSE06", "net_spin_μB": 2, "structure": "One Ti lies 0.19 Å along the normal and 0.33 Å sideways from a site of Zr, with 5 S at 2.36, 2.41, 2.45, 2.48 and 2.50 Å and 4 Zr at 3.35, 3.46 and 3.64 (×2) Å. A site of S is empty, and around it Zr–Zr is 4.21 Å, against 3.68 Å in the perfect sheet. The two sites are 2.57 Å apart. The sheet bends by 0.2 Å across the cell.", "largest_moments_μB": ["Ti 0.80", "Zr 0.09"], "Bader_charges_e": ["Ti +1.74"], "electrons_spread_over_the_cell": 1, "one_electron_levels_in_the_gap_eV": {"HSE06": ["0.79: up, filled, 56% on Ti, 31% on S, 13% on Zr"], "r²SCAN+rVV10 with spin–orbit coupling": ["1.27: filled"]}, "nearest_atoms": ["Ti 0.00 -1.23 -0.28", "S -1.72 -1.92 1.26", "S -0.02 -3.19 -1.59", "S 1.70 0.15 -1.39", "S 1.75 -1.95 1.33", "S -1.71 0.15 -1.47", "Zr 2.10 2.43 -0.40", "Zr -2.11 2.42 -0.46", "Zr 1.80 -4.05 -0.05", "Zr -1.85 -4.14 -0.06", "S -1.85 4.28 1.22", "S 1.83 4.30 1.25", "S -3.59 1.30 1.23", "S 3.59 1.31 1.30", "Zr -3.61 -0.89 -0.13", "Zr 3.62 -0.90 -0.02", "S 0.01 3.29 -1.56"], "next_states_found": [{"higher_by_eV": {"HSE06": 0.31}, "net_spin_μB": 0, "structure": "One Ti lies 0.17 Å along the normal and 0.43 Å sideways from a site of Zr, with 5 S at 2.27, 2.38 (×2) and 2.46 (×2) Å and 4 Zr at 3.34 (×2) and 3.63 (×2) Å. A site of S is empty, and around it Zr–Zr is 4.18 Å, against 3.68 Å in the perfect sheet. The two sites are 2.57 Å apart. The sheet bends by 0.1 Å across the cell."}]}], "run_times": ["r²SCAN+rVV10 single point in our DFT code (36 atoms): 11 s on 4 vCPUs (AMD EPYC).", "r²SCAN+rVV10 rough relaxations of the search, up to eight in turn, in our DFT code, 13 runs (35 atoms): 88 to 1,706 s each on 4 vCPUs (AMD EPYC 9755).", "relaxations with a learned potential, and not DFT (35 atoms): 9 s on one shared H100.", "r²SCAN+rVV10 single point in our DFT code, 5 runs (107 to 108 atoms): 29 to 140 s each on 16 vCPUs (AMD EPYC, AMD EPYC 9755).", "r²SCAN+rVV10 relaxation in our DFT code, 8 runs (107 atoms): 121 to 772 s each on 16 vCPUs (AMD EPYC 9755, Intel Xeon 6975P-C).", "HSE06 single point in our DFT code (108 atoms): 15 s on one H200.", "HSE06 relaxation in our DFT code, 7 runs (107 atoms): 13 to 39 s each on one H100.", "HSE06 search for a lower electronic state in our DFT code, 3 runs (107 atoms): 40 to 49 s each on one H100.", "r²SCAN+rVV10 search for a lower electronic state in our DFT code, 4 runs (107 atoms): 409 to 777 s each on 16 vCPUs (AMD EPYC 9755).", "screened hybrid single point in our DFT code (108 atoms): 24 s on one H100.", "screened hybrid single point with a search for a lower electronic state in our DFT code, 3 runs (107 atoms): 38 to 135 s each on one H100.", "rev-vdW-DF2 single point in our DFT code (108 atoms): 21 s on 16 vCPUs (AMD EPYC).", "rev-vdW-DF2 relaxation with a search for a lower electronic state in our DFT code, 3 runs (107 atoms): 165 to 307 s each on 16 vCPUs (AMD EPYC 9755).", "r²SCAN+rVV10 spin–orbit single point in our DFT code (108 atoms): 16 s on one H200.", "r²SCAN+rVV10 spin–orbit single point with a search for a lower electronic state in our DFT code, 3 runs (107 atoms): 19 to 38 s each on one H100."]}